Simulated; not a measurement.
{"formula": "Cu2C2N3H2Cl2", "space_group": "Imma", "property": "electric field gradients and quadrupole couplings", "method": {"name": "r²SCAN", "program": "dft", "known_error": "In our tests on 74 crystals, none a known magnet or with a U, 83 quadrupole couplings lay typically 10% from the measured ones, but small ones can be far off, and in four salts with nearly degenerate d orbitals Fe's Mössbauer splittings were mostly 1.6 to 3 times too large."}, "notes": ["The gradients are for atoms at rest. Vzz is the tensor's principal value of largest size. A coupling is the size of eQVzz/h, for the isotope's tabulated quadrupole moment Q (Stone, IAEA, INDC(NDS)-0833, 2021). A site's number counts its element's sites in the structure's order.", "The gradients are those of the magnetic state, whose order, uneven filling of the orbitals or slight distortion can give a site a gradient or an asymmetry that the structure's symmetry forbids. Where it makes a site's atoms differ, the largest is given. An NQR line leaves out the hyperfine field of that order, which would split it.", "Our tests had no ²H, and no ¹⁴N in a molecule. Where water or a CH₃, NH₃ or NH₄ group turns, a measured coupling is an average, and can be far smaller.", "The remaining notes are on the crystal's structure and ground state.", "r²SCAN binds monovalent Cu in halides too weakly against divalent Cu and the metal, by 0.3 to 0.5 eV for each Cu atom in our tests against measurement. So it makes the real CuCl, CuBr and CuI unstable, and halides with less Cu too stable.", "Without a U, r²SCAN can turn an insulating salt or complex with moments into a metal.", "r²SCAN can give a metal moments that are too large, or that the real one lacks, and can choose the wrong order."], "caution": "The crystal's structure or ground state is in some doubt; see the notes after the results.", "values": {"sites": {"Cu1": {"Vzz_1e21_V_per_m2": 7.09, "asymmetry": 0.45, "Vzz_axis": "towards a neighbouring N", "isotope": "63Cu", "quadrupole_coupling_size_MHz": 37.7, "highest_NQR_line_MHz": 19.5}, "Cu2": {"Vzz_1e21_V_per_m2": 11.5, "asymmetry": 0.39, "Vzz_axis": "along a", "isotope": "63Cu", "quadrupole_coupling_size_MHz": 61.4, "highest_NQR_line_MHz": 31.5}, "C": {"Vzz_1e21_V_per_m2": -2.15, "asymmetry": 0.4}, "N1": {"Vzz_1e21_V_per_m2": -4.24, "asymmetry": 0.67, "isotope": "14N", "quadrupole_coupling_size_MHz": 2.09, "highest_NQR_line_MHz": 1.92}, "N2": {"Vzz_1e21_V_per_m2": 6.58, "asymmetry": 0.41, "isotope": "14N", "quadrupole_coupling_size_MHz": 3.25, "highest_NQR_line_MHz": 2.77}, "H": {"Vzz_1e21_V_per_m2": 2.92, "asymmetry": 0.09, "isotope": "2H", "quadrupole_coupling_size_MHz": 0.202, "highest_NQR_line_MHz": 0.156}, "Cl": {"Vzz_1e21_V_per_m2": 5.86, "asymmetry": 0.55, "isotope": "35Cl", "quadrupole_coupling_size_MHz": 11.6, "highest_NQR_line_MHz": 6.08}}}, "structure": {"cell": {"a": 6.732, "b": 7.097, "c": 12.119}, "sites": [["Cu", "4c", 0.25, 0.25, 0.25], ["Cu", "4e", 0, 0.25, 0.7174], ["C", "8i", 0.1574, 0.25, 0.4898], ["N", "4e", 0, 0.25, 0.5586], ["N", "8i", 0.1011, 0.25, 0.3854], ["H", "8i", 0.19, 0.25, 0.9839], ["Cl", "8h", 0, 0.0035, 0.1738]], "relaxed_in": "r²SCAN", "starting_structure": "a measured one from the Crystallography Open Database"}, "ground_state": {"method": "r²SCAN", "program": "dft", "energy_above_hull_meV_per_atom": 150, "magnetic_order": "ferromagnetic", "kind_of_order_is_decided_in_this_method": false}, "notes_on_the_results": {"notes": ["By Löwdin's projections, Cu1's d orbitals hold 9.41 electrons, and dxy + dx²−y² − (dxz + dyz)/2 − dz² is +0.54, with z along the axis of Vzz; Cu2's d orbitals hold 9.74 electrons, and dxy + dx²−y² − (dxz + dyz)/2 − dz² is −0.09, with z along the axis of Vzz. These counts move charge from anions to cations, so they compare only between sites with like neighbours, and to about 0.03 electron. A positive imbalance makes Vzz more positive, but uneven p orbitals, which aren't counted, often outweigh it.", "At C, N1, N2, H and Cl, a coarser mesh of k-points may change the gradient by up to a quarter, or by 0.04 × 10²¹ V/m² where it is small.", "The remaining notes are on the crystal's structure and ground state.", "The magnetic order is undecided, since the lowest states are too close to rank with confidence."]}, "run_times": {"this_property": ["r²SCAN single point with electric field gradients, 2 runs (22 atoms, spin-polarised): 47 s (300 k-points) and 68 s (720 k-points) on 16 vCPUs (AMD EPYC).", "r²SCAN single point (22 atoms, 300 k-points, spin-polarised): 38 s on 16 vCPUs (AMD EPYC).", "Together these used 41 vCPU-minutes."]}}